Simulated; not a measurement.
{"formula": "Ca3Mg4Sn4", "space_group": "Immm", "property": "Mössbauer parameters", "of": {"nucleus": "119Sn"}, "method": {"name": "r²SCAN", "program": "dft", "known_error": "In our tests its isomer shifts missed 27 measured ones by 0.12 mm/s on average, and its splittings were typically a quarter off, and too large for tin(II)."}, "notes": ["The parameters are for atoms at rest. Velocities are for the γ ray of 23.87 keV. The splitting has the sign of eQVzz, for the excited level's tabulated quadrupole moment Q of −132 mb (Stone, IAEA, INDC(NDS)-0833, 2021). A site's number counts its element's sites in the structure's order.", "The isomer shift is against CaSnO₃ or SnO₂, from the density at the nucleus by a straight line that is fitted to the measured shifts of 27 sites. How well it ranks similar crystals hasn't been tested.", "Spin–orbit coupling is left out, which can move the gradients at and beside Sn. In our tests it moved some heavy elements' by next to nothing, and Bi's in Bi₂Se₃ by over half."], "structure": {"cell": {"a": 4.723, "b": 7.796, "c": 15.806}, "sites": [["Ca", "2a", 0, 0, 0], ["Ca", "4j", 0.5, 0, 0.3842], ["Mg", "8l", 0, 0.3016, 0.3277], ["Sn", "4h", 0, 0.1901, 0.5], ["Sn", "4i", 0, 0, 0.219]], "relaxed_in": "r²SCAN", "starting_structure": "a calculated one from the Alexandria database"}, "values": {"sites": {"Sn1": {"isomer_shift_mm_per_s": 1.85, "quadrupole_splitting_mm_per_s": -1.81, "Vzz_1e21_V_per_m2": 21.6, "asymmetry": 0.23, "Vzz_axis": "along b (towards a neighbouring Sn)"}, "Sn2": {"isomer_shift_mm_per_s": 1.76, "quadrupole_splitting_mm_per_s": 0.34, "Vzz_1e21_V_per_m2": -3.94, "asymmetry": 0.55, "Vzz_axis": "along c"}}, "mean_isomer_shift_mm_per_s": 1.81}, "ground_state": {"method": "r²SCAN", "program": "dft", "energy_above_hull_meV_per_atom": 14, "magnetic_order": "none"}, "notes_on_the_results": {"notes": ["By Löwdin's projections, Sn1's valence shell holds 1.50 s and 3.65 p electrons, of which the p orbital along the axis of Vzz holds 0.95 electrons, and the two across it 1.35 each on average; Sn2's valence shell holds 1.62 s and 4.32 p electrons, of which the p orbital along the axis of Vzz holds 1.44 electrons, and the two across it 1.44 each on average. These counts move charge from anions to cations, so they compare only between sites with like neighbours, and to about 0.03 electron. In our tests such counts followed large changes of a gradient, but not always those of about 10%. In a few test crystals an s electron was worth about +3.6 mm/s of shift, and a p electron −0.4."]}, "run_times": {"this_property": ["r²SCAN single point with electric field gradients, 2 runs (11 atoms): 11 s (384 k-points) and 17 s (648 k-points) on 16 vCPUs (AMD EPYC).", "r²SCAN single point (11 atoms, 384 k-points): 17 s on 16 vCPUs (AMD EPYC).", "Together these used 12 vCPU-minutes."]}}